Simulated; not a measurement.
{"property": "capture of carriers at a defect's level", "host": "β-Ga₂O₃", "formula": "Ga2O3", "space_group": "C2/m", "defect": "N on a site of O next to an interstitial Ga", "symbol": "N_O–Ga_i", "level": "(+3/+2)", "lies_on": "site 3 of O's 3 kinds (3 Ga at a mean 1.87 Å in the crystal)", "method": "Every value is calculated by DFT, and not measured, in our plane-wave PAW DFT code. Each is under its method's name: the screened hybrid HSE06; DD-r²SCAN, which is r²SCAN with a share of 1/ε∞ = 0.265 of unscreened exact exchange; the middle-range hybrid HISS; or plain r²SCAN, whose gap is too narrow. The cell has 170 sites, on r²SCAN's lattice, with one mean-value k-point and smooth cutoffs centred on 510 eV (HSE06 and HISS) and 540 eV (DD-r²SCAN and r²SCAN). Each charge's start came from a search of many sites, shapes and spins in r²SCAN and HSE06, on an earlier build. HSE06 relaxed those starts. To find two states that a downhill path joins, one charge's structure is then given the other charge and relaxed. Each method relaxed both states at those spins, and followed each along the line through the minima, with closed shells kept unpolarised. Lower electronic states were searched for at both minima's structures, and not at the other points. The points take a looser SCF tolerance than the default, which moved a test's energy by under 0.2 meV. Where the carrier leaves its orbital on the defect, the difference of the two curves is extended as a straight line. Levels have Kumagai and Oba's correction (Phys. Rev. B 89, 195205), and count from that method's own band edges. The ions beyond the cell are added, as a second vibration that a point charge displaces, to the relaxation energies, Huang–Rhys factors, light, barriers and cross-sections. Cross-sections follow Alkauskas, Yan and Van de Walle (Phys. Rev. B 90, 075202), on each method's anharmonic curves. All take HSE06's electron–phonon coupling with the bands within 26 meV of the edge, uncorrected for the cell's charge, and a point charge's Sommerfeld factor at HSE06's harmonic mean mass. That analysis is by our own code. There is no spin–orbit coupling, dispersion term, vibrational entropy or narrowing of the gap by vibrations.", "lab_check": {"result": "This kind missed most of the marks that were set before it was compared with measurements. Only its levels passed. The figures are HSE06's, mostly for Si, Ge and GaN, and no gate oxide or silicon nitride was checked.", "levels": "Passed in HSE06 and DD-r²SCAN, and missed in the other two. 55 of 57 were found, and missed by 0.13 eV on average (10% of the gap), and by up to 0.67. DD-r²SCAN's missed by 0.13, HISS's by 0.18 and r²SCAN's by 0.28. Differences within a host missed by 0.14 eV, which is 90% of their mean size, though those over 0.2 eV had the right sign in 93% of pairs. The only three in oxides (Ga₂O₃ and ZnO) were all about 0.4 eV too shallow (34 to 71% of their depth). HSE06's gaps of GaN and AlN are 8% too narrow, and the other hybrids' 5 to 16% too wide. Oxides' gaps may be further off.", "relaxation_energies": "Missed. 20 were too large by 0.17 eV on average (53% of the measured mean), as an offset and not a factor, and the other hybrids' were larger still. In GaN about 0.07 eV of that comes from how the measured ones are defined. Changes within a host were good to 28%, and those over 0.1 eV had the right sign in 96% of pairs. Ten phonon energies were 37% too low, largely as they leave out the ions beyond the cell.", "light": "Missed. All 16 energies were too low, by 0.45 eV on average (17%; DD-r²SCAN's missed by 12% and HISS's by 11%) and by up to 1.3 in ZnO, though changes over 0.2 eV within a host all had the right sign. Ten widths in GaN were within 11% on average, but their order was unreliable.", "cross_sections": "Missed badly. 30 of 44 got a value. The 16 that release under three times their relaxation energy were off by a median factor of 10, and by up to 10⁵. The other 14 were off by a median factor of about 6,000, and by up to 10¹⁰ or more, nearly all too low, as were all 7 at attractive centres.", "barriers": "Missed. The cross-sections' own had a value for only 11, which missed by 0.02 eV on average, or as much as their size. Of the 16 classical barriers on the curves, 8 were under 0.1 eV, and the rest were 0.12 to 2.3 eV. So a high barrier or a small cross-section here doesn't show that the real capture is slow."}, "known_error": "A random sample, of 69 levels of 25 defects, was repeated in HSE06 in a cell about twice as large, at one k-point. In gaps over 2 eV the levels moved by 0.3% of the gap on average, the relaxation energies by 1.5% of their mean and the barriers by 5% of theirs. In narrower gaps those were 1.3%, 7% and 27%, the last mostly in a few cases. Cross-sections typically moved under twofold, but at worst by over 10⁵ (in Ge). By the later, fuller set of those repeats, about one in nine distances between the minima, and one in seven Huang–Rhys factors, moved by 10% or more. Searching 26 crossings in all coordinates changed their barriers by about 20% of their mean, and lowered 5 by over 0.1 eV. In a small cell, VASP's HSE06 repeated 172 sums of the two relaxation energies to 0.3% of their mean in the wider gaps, and to 0.5% in the narrower. In one more it ended in another electronic state, and was 55% higher. A barrier that rests on an extended curve is rough. Searching 61 defects again, with three times the random moves, found a lower state at 7 of their 183 stable charges (4%).", "definitions": "Q is the mass-weighted distance along the straight line from the higher charge's minimum (x = 0) to the lower's (x = 1). A charge's relaxation energy is its energy at the other's structure above its own minimum. Its phonon energy is from the cell's curvature along Q about that minimum, and its Huang–Rhys factor counts the phonons in its relaxation. A barrier on the curves is the least classical energy at which the two states meet, with the carrier at its band's edge. Tunnelling or a crossing off the line can make a real activation energy far lower, and a repulsive centre's field adds to it. Marcus's is (released − λ)²/4λ, for the mean relaxation energy λ, where the two are within twofold. A capture is inverted if it releases more than the final charge's relaxation energy. Light's energies are vertical ones, between the level and that band's edge. They're given where they lie in the gap and both charges keep the carrier on the defect, and don't show that it glows. A width is at half height, for a Gaussian. It takes one vibration along the line for all those in the cell, and so is narrower than they would give wherever soft and stiff ones both take part. A cross-section is for direct capture by many phonons alone, into one final structure, and is the coefficient over √(3kT/m), with the density-of-states mass. It leaves out capture through excited or hydrogen-like states, other vibrations, Auger capture and light, so a real one can be far larger. The carrier is taken to be in its band, though many oxides trap holes by themselves. A host's atom between the sites, with an empty site beside it, has sometimes just swung aside by about 1 Å, with its bonds whole. A small v is a vacancy.", "notes_with_values_in_HSE06_unless_they_name_another_method": ["In this host HSE06 traps a hole with no defect, about 0.24 eV from its band's edge. So a defect binds one only by as much as its level is deeper than that.", "Some of these results are doubtful; see the notes after them."], "band_gap_eV": {"HSE06": 4.21, "DD-r²SCAN": 5.54, "HISS": 5.39, "r²SCAN": 3.02}, "level_above_valence_band_eV": {"HSE06": 1.89, "DD-r²SCAN": 2.75, "HISS": 2.6, "r²SCAN": 1.1}, "distance_between_the_minima_u½Å": {"HSE06": 2.38, "DD-r²SCAN": 2.33, "HISS": 2.28, "r²SCAN": 2.31}, "longest_move_of_an_atom_Å": {"HSE06": 0.23, "DD-r²SCAN": 0.21, "HISS": 0.2, "r²SCAN": 0.24}, "part_of_each_relaxation_energy_from_ions_beyond_the_cell_eV": 0.3, "states": [{"charge": 3, "net_spin_μB": 1, "structure_in_HSE06": "One Ga lies between the sites, with 4 O at 1.81 to 1.86 Å and 1 Ga at 2.56 Å. One N lies on a 3-fold site of O, with 3 Ga at 1.86 to 1.96 Å. One Ga lies between the sites, with 3 O at 1.80 to 1.95 Å and 1 N at 1.86 Å. A 4-fold site of Ga is empty, 1.77 Å from the Ga, 1.91 Å from the N and 1.24 Å from the Ga.", "relaxation_energy_eV": {"HSE06": 1.13, "DD-r²SCAN": 1.18, "HISS": 1.2, "r²SCAN": 1.04}, "phonon_energy_meV": {"HSE06": 35, "DD-r²SCAN": 37, "HISS": 38, "r²SCAN": 35}, "Huang_Rhys_factor": {"HSE06": 27.0, "DD-r²SCAN": 28.0, "HISS": 27.0, "r²SCAN": 25.0}}, {"charge": 2, "net_spin_μB": 0, "structure_in_HSE06": "One Ga lies between the sites, with 4 O at 1.81 to 1.87 Å and 1 Ga at 2.56 Å. One N lies on a 3-fold site of O, with 3 Ga at 1.78 to 1.88 Å. One Ga lies between the sites, with 1 N at 1.78 Å and 3 O at 1.81 to 1.98 Å. A 4-fold site of Ga is empty, 1.74 Å from the Ga, 1.92 Å from the N and 1.17 Å from the Ga.", "relaxation_energy_eV": {"HSE06": 1.16, "DD-r²SCAN": 1.2, "HISS": 1.23, "r²SCAN": 1.07}, "phonon_energy_meV": {"HSE06": 36, "DD-r²SCAN": 38, "HISS": 39, "r²SCAN": 35}, "Huang_Rhys_factor": {"HSE06": 28.0, "DD-r²SCAN": 28.0, "HISS": 27.0, "r²SCAN": 26.0}}], "electron_capture": {"reaction": "N_O–Ga_i(+3) + e⁻ → N_O–Ga_i(+2)", "centre": "attractive", "energy_released_eV": {"HSE06": 2.32, "DD-r²SCAN": 2.79, "HISS": 2.79, "r²SCAN": 1.92}, "Marcus's_barrier_eV": {"HSE06": 0.3, "DD-r²SCAN": 0.54, "HISS": 0.51, "r²SCAN": 0.18}, "emitted_light_eV": {"HSE06": 1.16, "DD-r²SCAN": 1.59, "HISS": 1.56, "r²SCAN": 0.85}, "its_width_at_0_K_eV": {"HSE06": 0.54, "DD-r²SCAN": 0.56, "HISS": 0.57, "r²SCAN": 0.52}, "absorbed_light_that_frees_the_carrier_eV": {"HSE06": 3.45, "DD-r²SCAN": 3.98, "HISS": 3.99, "r²SCAN": 2.97}, "doubts_on_the_cross_section": "With the coupling at N_O–Ga_i(+3) instead, HSE06 gives 3.4e-19 cm². An attractive centre often captures much faster through its hydrogen-like states.", "direct_multiphonon_cross_section_at_300_K_cm²": {"HSE06": 5e-18, "DD-r²SCAN": 2.9e-20, "HISS": 6.4e-20, "r²SCAN": 7.3e-17}, "its_range_among_the_hybrids_in_decades": 2.2, "in_HSE06": {"coupling_eV_per_u½Å": 0.0065, "coupling_taken_at": "N_O–Ga_i(+2)", "Sommerfeld_factor_at_300_K": 23.0, "coefficient_at_300_K_cm³_per_s": 1.1e-10, "cross_section_cm²": {"150 K": 2.3e-18, "450 K": 1.3e-17}, "its_activation_energy_near_300_K_eV": 0.05}}, "hole_capture": {"reaction": "N_O–Ga_i(+2) + h⁺ → N_O–Ga_i(+3)", "centre": "repulsive", "energy_released_eV": {"HSE06": 1.89, "DD-r²SCAN": 2.75, "HISS": 2.6, "r²SCAN": 1.1}, "barrier_rests_on_an_extended_curve_in": "r²SCAN", "barrier_on_the_curves_eV": {"r²SCAN": 0.0}, "Marcus's_barrier_eV": {"HSE06": 0.12, "DD-r²SCAN": 0.51, "HISS": 0.4, "r²SCAN": 0.0}, "emitted_light_eV": {"HSE06": 0.76, "DD-r²SCAN": 1.57, "HISS": 1.4, "r²SCAN": 0.06}, "its_width_at_0_K_eV": {"HSE06": 0.53, "DD-r²SCAN": 0.55, "HISS": 0.56}, "absorbed_light_that_frees_the_carrier_eV": {"HSE06": 3.05, "DD-r²SCAN": 3.95, "HISS": 3.83, "r²SCAN": 2.17}, "doubts_on_the_cross_section": "A point charge overstates the repulsion of so heavy or weakly screened a carrier.", "direct_multiphonon_cross_section_at_300_K_cm²": {"HSE06": "under 1e-24", "DD-r²SCAN": "under 1e-24", "HISS": "under 1e-24", "r²SCAN": 9.5e-24}, "in_HSE06": {"coupling_eV_per_u½Å": 0.012, "coupling_taken_at": "N_O–Ga_i(+3)", "Sommerfeld_factor_at_300_K": 2.8e-09}}, "agreement_between_methods": {"the_level_lies": {"in the gap's lower half": "HSE06, DD-r²SCAN, HISS and r²SCAN"}, "the_lower_barrier_on_the_curves_is": {"the hole's": "HSE06, HISS and r²SCAN", "neither, within 0.05 eV or both too high": "DD-r²SCAN"}, "the_electron's_capture_is": {"inverted": "HSE06, DD-r²SCAN, HISS and r²SCAN"}, "the_hole's_capture_is": {"inverted": "HSE06, DD-r²SCAN, HISS and r²SCAN"}, "range_of_λ_among_the_hybrids_as_percent_of_its_mean": 6}, "atoms_in_HSE06": {"orbital_that_takes_the_carrier": "By Löwdin's projections at x = 0.5 and one k-point, which can make like atoms differ, it has 74% on N1 (mostly p), and 1% on the half of the atoms that is furthest from the defect.", "bonds_and_near_distances_that_change_most_Å_from_+3_to_+2": ["Ga4–O9 2.099 → 2.188", "N1–Ga2 1.858 → 1.776", "Ga4–N1 1.961 → 1.880", "Ga3–N1 1.878 → 1.810", "Ga4–O6 2.118 → 2.179", "Ga3–O10 1.871 → 1.926"], "columns": "atom | place at x = 0, in Å from the defect's middle | move to x = 1, in Å | moments at x = 0 and 1, in μB | Bader charges likewise", "nearest_atoms": ["Ga1 | -1.82 0.36 -0.31 | 0.03 -0.01 0.00 | 0.00 0.00 | 1.92 1.92", "Ga2 | 0.99 0.45 -0.38 | -0.02 -0.08 0.12 | 0.04 0.00 | 1.90 1.84", "N1 | 0.94 -1.18 0.52 | -0.01 0.02 0.13 | 0.76 0.00 | -1.17 -1.64", "O1 | -0.49 0.41 -1.54 | 0.03 0.01 0.00 | 0.00 0.00 | -1.33 -1.33", "O2 | 0.95 1.98 0.55 | 0.01 0.02 -0.04 | 0.00 0.00 | -1.33 -1.34", "O3 | -1.69 0.38 1.51 | -0.01 0.01 0.01 | 0.00 0.00 | -1.32 -1.32", "O4 | -2.94 -1.11 -0.47 | 0.01 0.01 0.00 | 0.00 0.00 | -1.34 -1.34", "O5 | -2.96 1.82 -0.45 | 0.01 -0.01 0.00 | 0.00 0.00 | -1.34 -1.34", "Ga3 | -0.14 -2.68 0.18 | 0.08 0.07 0.01 | 0.03 0.00 | 1.93 1.90", "O6 | 2.94 0.42 -0.41 | 0.01 0.04 -0.01 | 0.01 0.00 | -1.33 -1.34", "Ga4 | 2.86 -1.24 0.91 | -0.07 -0.04 -0.02 | 0.02 0.00 | 2.00 1.96", "O7 | 1.67 1.84 -2.32 | 0.01 0.04 -0.07 | 0.00 0.00 | -1.34 -1.34", "O8 | 0.32 -1.14 3.09 | -0.05 -0.01 0.23 | 0.05 0.00 | -1.31 -1.33", "O9 | 2.67 0.41 2.20 | 0.01 0.04 0.02 | 0.00 0.00 | -1.34 -1.34", "O10 | -1.50 -2.63 1.46 | 0.01 -0.01 0.01 | 0.00 0.00 | -1.34 -1.34"]}, "curves_in_HSE06": {"columns": "x | Q in u½Å | the cell's energy in eV above its own minimum, of N_O–Ga_i(+3) | of N_O–Ga_i(+2). Brackets mark a point that the curve leaves out, as one charge's electrons are changing their state there or before it, and a dash one that wasn't obtained.", "points": ["-1.71 | -4.08 | 2.605 | (5.466)", "-1.27 | -3.01 | 1.404 | (4.025)", "-0.83 | -1.99 | 0.604 | 2.764", "-0.41 | -0.97 | 0.142 | 1.675", "0.00 | 0.00 | 0.000 | 0.859", "0.25 | 0.60 | 0.053 | 0.486", "0.50 | 1.19 | 0.211 | 0.217", "0.75 | 1.79 | 0.472 | 0.055", "1.00 | 2.38 | 0.834 | 0.000", "1.40 | 3.33 | 1.619 | 0.142", "1.82 | 4.34 | 2.686 | 0.604", "2.24 | 5.35 | (3.841) | 1.405", "2.69 | 6.39 | – | 2.605"]}, "host_crystal": {"primitive_cell_Å": ["0.0000 3.0398 0.0000", "-1.3888 0.0000 5.6410", "6.1283 -1.5199 0.0022"], "supercell_matrix": [[-2, -2, -1], [-4, 1, 0], [1, -1, -2]], "nearest_image_Å": 12.6, "means_over_directions_in_r²SCAN": {"optical_permittivity": 3.78, "static_permittivity": 11.0, "mean_longitudinal_optical_phonon_meV": 80}, "masses_of_one_band_and_valley_in_HSE06": {"electron": {"density_of_states": 0.27, "harmonic_mean": 0.27}, "hole": {"density_of_states": 3.7, "harmonic_mean": 3.6}}}, "notes_on_the_results": {"notes_with_values_in_HSE06_unless_they_name_another_method": ["N_O–Ga_i(+3) is never the lowest charge (a negative U), by at least 0.29 eV: +4 and +2 are equal at 0.66 eV from the valence band's edge, though their lowest states and its own aren't all on one kind of site.", "This N_O–Ga_i(+2) lies 1.53 eV above the lowest that was found at that charge, which lies on site 1 of O's 3 kinds (3 Ga at a mean 1.91 Å in the crystal). The level between the two charges' lowest states, which needs a change of site, is at 0.36 eV from the valence band's edge."]}, "run_times": ["HSE06 relaxation and search for lower electronic states in our DFT code, 4 runs (171 atoms): 22 to 58 s each on one H100.", "HSE06 in our DFT code: both charges' relaxations, the points of both curves, and the searches for lower electronic states (171 atoms): 200 s on one H100.", "HSE06 relaxation of the perfect supercell, and band edges in the primitive cell, in our DFT code (170 atoms): 19 s on one H200.", "HSE06 electron–phonon couplings with the band edges in our DFT code (171 atoms): 172 s on one H100.", "DD-r²SCAN in our DFT code: both charges' relaxations, the points of both curves, and the searches for lower electronic states (171 atoms): 273 s on one H100.", "DD-r²SCAN relaxation of the perfect supercell, and band edges in the primitive cell, in our DFT code (170 atoms): 17 s on one H200.", "HISS in our DFT code: both charges' relaxations, the points of both curves, and the searches for lower electronic states (171 atoms): 332 s on one H100.", "HISS relaxation of the perfect supercell, and band edges in the primitive cell, in our DFT code (170 atoms): 51 s on one H200.", "r²SCAN in our DFT code: both charges' relaxations, the points of both curves, and the searches for lower electronic states (171 atoms): 774 s on 32 vCPUs (Intel Xeon 6975P-C).", "r²SCAN relaxation of the perfect supercell, and band edges in the primitive cell, in our DFT code (170 atoms): 20 s on 32 vCPUs (AMD EPYC)."]}